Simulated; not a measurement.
{"defect": "a vacancy of O", "place": "1.2 Å from the electrode's outer plane at interface 1", "stack": "amorphous Al₂O₃ between Mo(110) electrodes with 6.2 more O per nm²", "series": ["A vacancy of O, in a stack of amorphous Al₂O₃ between Mo(110) electrodes with 6.2 more O per nm², by its depth", "A vacancy of O at the interface, for amorphous Al₂O₃ between electrodes, by the electrode"], "model": "The clean cell has 259 atoms and an area of 112 Å², with sides of 10.3 and 10.9 Å. It repeats the electrode and the oxide with no vacuum, so it's a shorted capacitor with two interfaces, whose outer planes of metal are 19.3 Å apart. The electrode is 5 atomic planes of bcc Mo(110). It has r²SCAN's lattice. The oxide has 7 O atoms beyond its formula for each interface. So thin a glass lies partly in layers along the electrodes. The learned potential PET-MAD melted the oxide and cooled it over 19 ps to its bulk's density, with springs that kept the electrode whole and the layers from mixing. r²SCAN took one of 3 such stacks, in which less space charge was frozen than in the lowest, tried 14 local disturbances on it (none of the last round lowered it by over 0.06 eV), and relaxed its atoms and period. It is one model, and a real interface has many structures. A barrier comes from a straight line through the oxide's inner potentials, extended towards the metal, though in a glass they can bend. ", "method": "Plane-wave PAW DFT, with waves that fade out about a cutoff of 510 eV and end at 561, a shifted 2×2×1 k-mesh and 0.2 eV of Gaussian smearing, extrapolated to none. The meta-GGA r²SCAN relaxed all the atoms. The screened hybrid HSE06, the meta-GGA LAK and the GGA PBEsol are single points on its structures. Each functional's last run had a search for lower electronic states, and a free spin unless a note says otherwise. A hybrid gives the oxide the widest gap of these, and is the least suited to the metal. The learned potential PET-MAD relaxed 11 starts at this site. r²SCAN relaxed 2 of the resulting forms. Before r²SCAN's lowest form was chosen, another learned potential relaxed 64 distortions of the best so far, which gave no new form to try. The lattice is the clean stack's. Every formation energy includes r²SCAN's step to a 4×4×1 mesh, which is −0.04 eV. The oxide's band edges are its bulk's in the same functional, lined up by the potential at its inner atoms. A glass's lie in the tails of its bands. The cell is neutral, so any charge on the defect comes from the electrodes, whose Fermi level sets it. Every value is for this cell's 8.9 × 10¹³ defects per cm², with no correction to a lone defect. Inside the oxide that density favours smaller charges, lowers a positive defect's levels and raises a negative one's. No value has vibrations or temperature.", "known_errors": "Against 10 measured barriers for electrons, in stacks with stoichiometric interfaces, HSE06 was 1.34 eV off on average (42% of their size), mostly too low. That failed our check, as it did no better between like cases than predicting no change. Against 8 measured barriers for electrons, in stacks with oxidised interfaces, HSE06 was 0.80 eV off on average (25% of their size), mostly too low. That failed our check, as it did no better between like cases than predicting no change. A defect's shift of the barrier had the measured sign in 9 of 9 cases in HSE06, as a median over sites, though 7 of those medians were under 0.1 eV. No formation energy or size of a shift was checked. Where this model's barriers differ from a real gate's, a defect inside the oxide can take another charge there, and its energy differs by about its charge times that. In r²SCAN, doubling the cell's area (at one k-point) lowered the formation energies of charged defects inside the oxide by 0.07 to 0.21 eV in HfO₂ (four cases, averaging 3.5% of their mean size) and by 0.4 to 0.5 eV in SiO₂ (three, 23%). It moved two in amorphous Al₂O₃ by −0.1 and +0.7 eV, the second of which had rebuilt the small cell's glass, and two at an interface by up to 0.06 eV. A harder search, from other random starts, agreed within 0.02 eV in 22 of 23 sampled cases, and lowered one O vacancy in a glass by 1.4 eV (23%). Both used only PET-MAD. Further starts from another learned potential lowered 5 of 50 cases by over 0.1 eV, by a median of 0.4 eV (19%) and up to 4.8, and the method says whether this case had those. No search annealed, so a lower form can still be missed, above all in a glass.", "conventions": "A formation energy exchanges atoms with O₂ molecules. Edges and peaks count from the Fermi level, and the near atoms' places from the defect, with z rising through the oxide from interface 1 to 2. The barrier runs from the Fermi level to the oxide's conduction edge. The bands' shift fades towards a far electrode because the two are shorted. The barrier's shift follows that of the bands back to the nearer interface, and a positive one raises the electrode's effective work function. A peak is one in the density of Kohn–Sham states on the oxide's atoms near the defect, between −5 and +2.8 eV, and isn't a charge transition level. An orbital of both spins that lay wholly on those atoms would count as two states. The energy of moving this site's O atom elsewhere is the vacancy's formation energy plus that of the O in its new place, in a separate cell with r²SCAN's structure, so the two don't interact. A negative scavenging energy means that the electrode's interior would take it. An O that is added at the interface often takes another's site and pushes that one along it or into the oxide, so its energy depends on this model's structure.", "the_site_in_the_clean_stack_in_r²SCAN": [{"atom": "O150", "bonds_angstrom": ["Al 2.05", "Mo 2.06", "Mo 2.09", "Mo 2.23"], "bader_charge": -1.29}], "formation_energy_eV": {"HSE06": 3.67, "LAK": 3.83, "r²SCAN": 3.91, "PBEsol": 3.84}, "scavenging_energies_eV": {"between the electrode's inner atoms": {"HSE06": 2.98, "LAK": 2.8, "r²SCAN": 2.77, "PBEsol": 2.65}}, "moving_its_O_to_the_nearer_interface_eV": {"HSE06": -0.81, "LAK": -0.83, "r²SCAN": -0.86, "PBEsol": -0.87}, "electron_barrier_of_the_clean_interface_eV": {"HSE06": 1.79, "LAK": 1.5, "r²SCAN": 1.46, "PBEsol": 1.01}, "shift_of_that_barrier_eV": {"HSE06": -0.03, "LAK": -0.05, "r²SCAN": -0.03, "PBEsol": -0.01}, "agreement_of_the_functionals": {"formation_energy": "the same sign in all, with a spread of 0.24 eV, or 6% of its mean size", "shift_of_the_barrier": "within 0.02 eV of zero in some, with a spread of 0.04 eV"}, "relaxed_structure": {"r²SCAN": {"bonds_angstrom": {"Al113": {"O97": 1.78, "O214": 1.82, "O227": 1.85, "O251": 1.9, "Mo71": 3.14}, "Mo71": {"Mo75": 2.59, "Mo70": 2.63, "Mo54": 2.65, "Mo51": 2.71, "Mo80": 2.8, "Mo65": 2.83, "Mo58": 3.06, "Al113": 3.14, "Mo49": 3.17, "Mo68": 3.18, "Mo67": 3.21}, "Mo70": {"O252": 2.11, "O251": 2.12, "Mo71": 2.63, "Mo53": 2.66, "Mo58": 2.75, "Mo54": 3.1, "Mo75": 3.13, "Mo57": 3.19}, "Mo75": {"O250": 2.07, "Mo58": 2.58, "Mo71": 2.59, "Mo68": 2.59, "Mo55": 2.62, "Mo51": 3.03, "Mo70": 3.13, "Mo62": 3.14, "Mo72": 3.23}}, "distances_across_the_vacancy_angstrom": {"Mo71–Mo75": {"now": 2.59, "clean": 2.68}, "Mo71–Mo70": {"now": 2.63, "clean": 2.98}, "Mo70–Mo75": {"now": 3.13, "clean": 3.05}, "Al113–Mo70": {"now": 3.08, "clean": 3.09}, "Al113–Mo71": {"now": 3.14, "clean": 3.19}, "Al113–Mo75": {"now": 4.64, "clean": 4.27}}, "broken_bonds_angstrom": {"Mo71–O247": 2.74, "Mo80–O165": 3.08}, "largest_move_of_a_host_atom_angstrom": {"within 5 Å": 0.33, "beyond": 0.28}, "near_atoms_angstrom": {"Mo71": [-1.02, 0.71, -1.29], "Mo70": [1.55, 0.14, -1.25], "Al113": [0.59, 1.72, 1.22], "O227": [-1.08, 1.19, 1.82], "Mo75": [-0.85, -1.87, -1.36], "O251": [2.14, 1.64, 0.13], "O252": [2.57, -1.13, 0.09], "O214": [1.18, 0.58, 2.52], "O250": [0.2, -2.85, 0.14], "O109": [-1.01, -1.56, 2.38], "Al222": [-0.44, -0.04, 3.18], "Al161": [0.21, -2.79, 1.91], "Mo74": [1.81, -2.65, -1.24], "Mo67": [1.34, 2.88, -1.33], "Mo58": [0.34, -0.97, -3.46], "O215": [-3.49, -0.72, 0.82], "O247": [-2.63, 2.55, -0.05], "Mo68": [-3.39, -1.41, -1.2], "Mo54": [0.1, 1.77, -3.44], "Mo80": [-1.16, 3.5, -1.27], "O97": [0.76, 3.3, 2.02], "Mo51": [-2.31, -0.26, -3.46], "Mo65": [-3.8, 1.23, -1.32], "Mo53": [2.75, 1.06, -3.43], "Mo57": [2.99, -1.63, -3.46], "Mo49": [-2.51, 2.47, -3.46], "Mo55": [-2.03, -3.02, -3.4], "Mo62": [0.61, -3.68, -3.47], "Mo72": [-3.26, -4.0, -1.05]}}}, "electrons": {"HSE06": {"oxide_edges_nearest_the_defect_in_the_clean_stack_eV": {"valence": -3.65, "conduction": 1.79}, "those_edges_as_the_layer_of_defects_shifts_them_eV": {"valence": -3.62, "conduction": 1.81}, "peaks_that_it_adds_in_that_gap": "none found", "bader_electrons_gained_by_the_electrode": 1.09, "bader_charges": {"Al113": 2.42, "Mo71": -0.03, "Mo70": 0.48, "Mo75": 0.29}, "their_changes_from_the_clean_stack": {"Al113": -0.13, "Mo71": -0.47, "Mo70": -0.32, "Mo75": -0.22}, "spin_on_the_near_atoms_muB": 0.0, "shift_of_the_oxide's_bands_eV_by_distance_from_that_interface": {"4 Å": 0.01, "7 Å": -0.02, "10 Å": -0.01, "13 Å": 0.0, "16 Å": 0.02}}, "LAK": {"oxide_edges_nearest_the_defect_in_the_clean_stack_eV": {"valence": -2.98, "conduction": 1.5}, "those_edges_as_the_layer_of_defects_shifts_them_eV": {"valence": -2.96, "conduction": 1.52}, "peaks_that_it_adds_in_that_gap": "none found", "bader_electrons_gained_by_the_electrode": 1.07, "bader_charges": {"Al113": 2.4, "Mo71": -0.04, "Mo70": 0.47, "Mo75": 0.3}, "their_changes_from_the_clean_stack": {"Al113": -0.17, "Mo71": -0.47, "Mo70": -0.33, "Mo75": -0.21}, "spin_on_the_near_atoms_muB": 0.0, "shift_of_the_oxide's_bands_eV_by_distance_from_that_interface": {"4 Å": 0.0, "7 Å": -0.03, "10 Å": -0.02, "13 Å": 0.0, "16 Å": 0.01}}, "r²SCAN": {"oxide_edges_nearest_the_defect_in_the_clean_stack_eV": {"valence": -2.92, "conduction": 1.46}, "those_edges_as_the_layer_of_defects_shifts_them_eV": {"valence": -2.89, "conduction": 1.48}, "peaks_that_it_adds_in_that_gap": "none found", "bader_electrons_gained_by_the_electrode": 1.06, "bader_charges": {"Al113": 2.41, "Mo71": -0.03, "Mo70": 0.47, "Mo75": 0.29}, "their_changes_from_the_clean_stack": {"Al113": -0.15, "Mo71": -0.46, "Mo70": -0.32, "Mo75": -0.22}, "spin_on_the_near_atoms_muB": 0.0, "shift_of_the_oxide's_bands_eV_by_distance_from_that_interface": {"4 Å": 0.02, "7 Å": -0.02, "10 Å": -0.01, "13 Å": 0.0, "16 Å": 0.01}}, "PBEsol": {"oxide_edges_nearest_the_defect_in_the_clean_stack_eV": {"valence": -2.6, "conduction": 1.01}, "those_edges_as_the_layer_of_defects_shifts_them_eV": {"valence": -2.57, "conduction": 1.04}, "peaks_that_it_adds_in_that_gap": "none found", "bader_electrons_gained_by_the_electrode": 0.99, "bader_charges": {"Al113": 2.34, "Mo71": -0.01, "Mo70": 0.46, "Mo75": 0.27}, "their_changes_from_the_clean_stack": {"Al113": -0.15, "Mo71": -0.42, "Mo70": -0.31, "Mo75": -0.22}, "spin_on_the_near_atoms_muB": 0.0, "shift_of_the_oxide's_bands_eV_by_distance_from_that_interface": {"4 Å": 0.02, "7 Å": -0.01, "10 Å": 0.0, "13 Å": 0.01, "16 Å": 0.02}}}, "run_times": ["search of the defect's forms with the learned potential PET-MAD, 3 runs (258 to 260 atoms): 132 to 316 s each on 16 vCPUs (AMD EPYC, Intel Xeon).", "relaxation with r²SCAN, 18 runs (258 to 260 atoms): 69 to 528 s each on 16 vCPUs (AMD EPYC, Intel Xeon).", "single point with r²SCAN, 8 runs (258 to 260 atoms): 257 to 1,055 s each on 16 vCPUs (AMD EPYC).", "relaxations with a learned potential, and not DFT, 3 runs (258 to 260 atoms): 9 to 15 s each on one shared H100.", "single point with HSE06, 2 runs (258 to 259 atoms): 141 to 155 s each on one H200.", "single point with LAK, 4 runs (258 to 260 atoms): 894 to 1,626 s each on 16 vCPUs (AMD EPYC).", "single point with PBEsol, 4 runs (258 to 260 atoms): 372 to 652 s each on 16 vCPUs (AMD EPYC).", "survey of an interstitial's places with the learned potential PET-MAD, 2 runs (260 atoms): 127 to 194 s each on 16 vCPUs (AMD EPYC).", "single point with HSE06, 2 runs (260 atoms): 193 to 203 s each on one H100."]}